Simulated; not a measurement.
{"formula": "C5H18B9N", "space_group": "P-1", "property": "refractive index and optical absorption", "method": {"name": "r²SCAN+rVV10 by independent particles, moved to HSE06's gap, without excitons, local fields, phonons or spin–orbit coupling", "program": "dft", "known_error": "In our tests on three crystals of molecules or rare-gas atoms the refractive index was 6 to 9% too high, partly because their relaxed cells are denser than the measured ones."}, "notes": ["The onsets rest on HSE06's gap, which is too narrow in such crystals, and leave out excitons, which lower a real edge and so take back much of that error, or reverse it. In our two tests, that gap lay 0.3 and 0.4 eV above the measured edge of absorption.", "Coordinates of k are in the reciprocal axes of the conventional cell.", "The remaining notes are on the crystal's structure and ground state.", "In a crystal of molecules, the gap in r²SCAN+rVV10 was typically 35 to 45% narrower than by G₀W₀ in our tests."], "caution": "Some of these results are doubtful; see the notes after them.", "structure": {"cell": {"a": 5.709, "b": 10.026, "c": 10.184, "alpha": 88.93, "beta": 76.86, "gamma": 85.18}, "sites": [["C", "2i", 0.0188, 0.1331, 0.2123], ["C", "2i", 0.0194, 0.6454, 0.6992], ["C", "2i", 0.096, 0.2273, 0.2876], ["C", "2i", 0.174, 0.8301, 0.8464], ["C", "2i", 0.2817, 0.7014, 0.8297], ["H", "2i", 0.0325, 0.4311, 0.3591], ["H", "2i", 0.0693, 0.6097, 0.2229], ["H", "2i", 0.1051, 0.0324, 0.2004], ["H", "2i", 0.081, 0.1237, 0.8913], ["H", "2i", 0.0902, 0.1442, 0.6052], ["H", "2i", 0.1645, 0.387, 0.9977], ["H", "2i", 0.2418, 0.2033, 0.3381], ["H", "2i", 0.2507, 0.4208, 0.502], ["H", "2i", 0.2414, 0.9002, 0.9052], ["H", "2i", 0.3, 0.8082, 0.1824], ["H", "2i", 0.3328, 0.8125, 0.3699], ["H", "2i", 0.4315, 0.6671, 0.8738], ["H", "2i", 0.4037, 0.83, 0.5535], ["H", "2i", 0.4563, 0.9919, 0.3011], ["H", "2i", 0.4522, 0.5273, 0.2748], ["H", "2i", 0.4447, 0.655, 0.4435], ["H", "2i", 0.4951, 0.669, 0.1098], ["H", "2i", 0.4711, 0.138, 0.9833], ["B", "2i", 0.1354, 0.3444, 0.7546], ["B", "2i", 0.2223, 0.1927, 0.8253], ["B", "2i", 0.2297, 0.2028, 0.6484], ["B", "2i", 0.2755, 0.3506, 0.8888], ["B", "2i", 0.316, 0.3664, 0.5939], ["B", "2i", 0.3351, 0.4662, 0.7428], ["B", "2i", 0.4758, 0.1235, 0.7088], ["B", "2i", 0.4916, 0.1978, 0.8791], ["B", "2i", 0.4835, 0.7837, 0.4447], ["N", "2i", 0.2049, 0.6098, 0.7572]], "relaxed_in": "r²SCAN+rVV10", "starting_structure": "a measured one from the Crystallography Open Database"}, "values": {"refractive_index_at_long_wavelengths": 1.82, "electronic_permittivity": 3.3, "refractive_index_at_589_nm": 1.87, "refractive_index_at_589_nm_by_polarisation": {"at 47° from a": 1.72, "at 32° from c": 1.88, "at 28° from b": 1.99}, "birefringence_at_long_wavelengths": 0.224, "birefringence_at_589_nm": 0.27, "abbe_number": 21, "onset_of_direct_absorption_at_1_per_μm_eV": 3.71, "onset_above_band_gap_eV": 0.02, "onset_of_direct_absorption_at_10_per_μm_eV": 3.78, "direct_absorption_at_589_nm_per_μm": 0, "efficiency_of_an_ideal_solar_cell_0.5_μm_thick_by_direct_absorption_percent": 0.5}, "ground_state": {"method": "r²SCAN+rVV10", "program": "dft", "energy_above_hull_meV_per_atom": 200, "magnetic_order": "none"}, "notes_on_the_results": {"notes": ["Every transition is moved up by 0.74 eV, which makes the least direct gap 3.69 eV, as in HSE06. That is also its band gap.", "The transition across r²SCAN+rVV10's least direct gap, at the zone-boundary point k = (0.5, 0.5, 0), is forbidden or nearly so: its Kane energy 2|p|²/m is under 0.01 eV. The first transition at that point whose mean Kane energy is 1 eV or more lies 1.34 eV higher. But absorption is strong just above that gap, so the transition across the least direct gap doesn't describe the edge.", "Some polarisation reaches 1 per μm at 3.69 eV, but from 4.17 to 4.59 eV none does, and only at 4.71 eV do they all. The first polarisation lies at 19° from b and the last at 28° from b, 48° apart. In between, the strongest absorption falls back to 0.00 per μm, at 4.31 eV.", "Up to 11 eV, the mean ε₂, smoothed by 0.1 eV, has peaks of 2.2 at 3.9 eV, 2.3 at 5.3 eV, 3.3 at 6.4 eV and 1.8 at 7.2 eV.", "A weaker band lies below the main absorption, and the onset at 1 per μm may be either's.", "The remaining notes are on the crystal's structure and ground state.", "Its volume ends 5% smaller than in the measured structure from which it began. The calculation leaves out thermal and zero-point expansion."]}, "run_times": {"this_property": ["HSE06 single point with band energies (66 atoms, 16 k-points, bands at 4 k-points): 32 s on 32 vCPUs (AMD EPYC).", "r²SCAN+rVV10 single point with independent-particle optics (66 atoms, 40 k-points, 216 bands, k·p interpolation between the k-points): 50 s on 16 vCPUs (AMD EPYC).", "r²SCAN+rVV10 single point with independent-particle optics (66 atoms, 40 k-points, 1 k-point for the optics, 89 empty bands): 31 s on 16 vCPUs (AMD EPYC).", "Together these used 39 vCPU-minutes."]}}